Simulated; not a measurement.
{"formula": "Ag2RuF6", "space_group": "C2/m", "property": "lattice thermal conductivity", "of": {"temperature_K": 300}, "method": {"name": "harmonic phonons by finite displacements in r²SCAN", "program": "Our DFT code for the forces and phonopy 4.13 for the interpolation, with our own scripts for the force constants and sums", "known_error": "In our tests of r²SCAN, 11 of 136 crystals with a measured structure had an imaginary mode, and in 7 crystals whose lowest mode was at 20i to 73i cm⁻¹, VASP's lay within 9 cm⁻¹ of it."}, "notes": ["Its magnetic state has less symmetry than its space group, as has any distortion that comes with it, which can split modes, and where it makes two kinds of one named point, the softer is listed.", "The remaining notes are on the crystal's structure and ground state.", "r²SCAN can choose the wrong magnetic order, or give one to a crystal that really has none."], "caution": "Some of these results are doubtful; see the notes after them.", "structure": {"cell": {"a": 5.8, "b": 9.318, "c": 4.917, "beta": 94.96}, "sites": [["Ag", "4g", 0, 0.3472, 0], ["Ru", "2c", 0, 0, 0.5], ["F", "4i", 0.2637, 0, 0.2989], ["F", "8j", 0.1436, 0.1479, 0.7407]], "relaxed_in": "r²SCAN", "starting_structure": "a calculated one, made by putting other elements into a structure from the Materials Project or the Crystallography Open Database and relaxing it with the learned potential PET-OMat"}, "values": {"conductivity_W_per_m_K": null}, "ground_state": {"method": "r²SCAN", "program": "our DFT code", "energy_above_hull_meV_per_atom": 0, "magnetic_order": "antiferromagnetic", "kind_of_order_is_decided_in_this_method": false}, "notes_on_the_results": {"notes": ["No conductivity was calculated, since the Boltzmann equation needs every phonon to be real.", "There are imaginary modes at 1 of the 8 wavevectors that were calculated. The lowest calculated mode is 15i cm⁻¹ at Γ. It has 84% of its kinetic energy on Ag and 16% on F, and moves the atoms mostly along c. Ag moves furthest. So the crystal would probably distort at 0 K, unless zero-point motion prevents it. Heat can make such a structure stable, which harmonic phonons can't show.", "The remaining notes are on the crystal's structure and ground state.", "The magnetic order is undecided, since the lowest states are too close to rank with confidence.", "The gap depends on the order: in r²SCAN and on the same k-points, another state, with a net moment of 2.0 μB per formula unit, has a gap that is 0.12 eV narrower.", "Without a U, the gap in r²SCAN of a compound with moments on an open d shell can be several times too narrow.", "The ground state leaves out spin–orbit coupling, which is strong on Ru, and can change or remove the moments, and with them the order and any gap."]}, "run_times": {"this_property": ["Our DFT code, r²SCAN single point, 136 runs (spin-polarised): from 38 s (18 atoms, 240 k-points) to 6.9 min (36 atoms, 120 k-points) on 16 vCPUs, summing to 4.9 h.", "Our DFT code, PBEsol+U single point, 4 runs (18 atoms, spin-polarised): from 11 s (40 k-points) to 18 s (24 k-points, light settings) on 4 vCPUs, summing to 59 s.", "Our DFT code, PBEsol+U single point (18 atoms, 160 k-points, spin-polarised): 18 s on 16 vCPUs (Intel Xeon).", "Our DFT code, PBEsol+U search for the lowest filling of the orbitals, 2 runs (18 atoms, 12 k-points, spin-polarised, light settings): 5 to 74 s each on 4 vCPUs.", "Our DFT code, PBEsol+U relaxation (18 atoms, 40 k-points, spin-polarised, 7 steps): 53 s on 4 vCPUs (Intel Xeon).", "Our DFT code, PBEsol+U single point with band energies (18 atoms, 160 k-points, bands at 156 k-points, spin-polarised): 60 s on 4 vCPUs (Intel Xeon 6975P-C).", "Our DFT code, PBEsol+U single point with band energies (18 atoms, 160 k-points, bands at 52 k-points, spin-polarised): 4 s on one H100 GPU.", "Our DFT code, PBEsol+U single point with band energies (18 atoms, 160 k-points, bands at 30 k-points, spin-polarised): 13 s on 16 vCPUs (AMD EPYC).", "Our DFT code, PBEsol+U DFPT permittivity and Born charges with their ground state (18 atoms, 96 k-points, 576-point k-mesh for the field's response in a reduced basis, spin-polarised): 3.5 min on 32 vCPUs (AMD EPYC).", "phonopy, phonon spectrum and thermal properties from given force constants (9 atoms): 4 s on 4 vCPUs (Intel Xeon).", "phonopy, phonon density of states from given force constants (9 atoms): 2 s on 4 vCPUs (Intel Xeon).", "Together these used 80 vCPU-hours and 4 s of an H100."]}}